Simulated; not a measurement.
{"formula": "Zr4InC2Se", "space_group": "P-6m2", "property": "optical response and colour of a metal", "method": {"name": "r²SCAN", "program": "dft", "known_error": "In our tests on 21 metals, its reflectance near 633 nm missed the measured one by 4 percentage points in the median, but by 19 to 28 in copper, TiN and AuAl₂, and in an earlier test by 38 in VN."}, "notes": ["The spectrum is that of independent particles, without local fields or spin–orbit coupling. The free electrons' damping isn't calculated, but taken as 0.1 eV. The transitions between bands are smeared by 0.1 eV, and their lifetimes, which would smooth peaks and dips, are left out.", "A reflectance is a flat surface's at normal incidence, and the colour is that of its mirror reflection in daylight. They and ε are means over polarisations. The film is free-standing and has that mean ε, and the sunlight is AM1.5G. The sphere is far smaller than the wavelength, and a value for a range is a mean over photon energy.", "The lowest plasmon is taken as the first energy at which ε₁ rises through zero with an ε₂ under 2, or under 5 if that zero is sharp. The strongest peak of energy loss can lie far higher. Over 8 eV ε₁ often grazes zero, so the plasmon can be many eV wide, and another zero could have counted. Its energy hasn't been tested against measurement."], "values": {"unscreened_plasma_energy_of_free_electrons_eV": 3.03, "least_unscreened_plasma_energy_over_polarisations_eV": 1.93, "polarisation_of_plasmon_and_onset": "across c", "lowest_plasmon_eV": 18.41, "interband_onset_eV": null, "reflectance_percent": {"450 nm": 38, "550 nm": 50, "633 nm": 50, "650 nm": 50}, "permittivity_at_633_nm": {"ε1": 2.8, "ε2": 18}, "interband_ε2": {"0.5 eV": 39, "0.75 eV": 34, "1 eV": 36, "1.25 eV": 25, "1.5 eV": 17, "2 eV": 17, "3 eV": 9.8, "5 eV": 10}, "colour_CIELAB": {"L*": 75, "a*": -3, "b*": 11, "C*": 11}, "sunlight_absorbed_by_an_opaque_piece_percent": 49, "daylight_through_a_10_nm_film_percent": 30, "width_of_hyperbolic_range_eV": 0.0, "absorption_of_a_small_sphere_in_water_um2_per_um3": {"400 to 700 nm": 17, "700 to 1350 nm": 5.8}, "mean_interband_ε2_from_800_to_2500_nm": 30}, "structure": {"cell": {"a": 3.421, "c": 13.788}, "sites": [["Zr", "2g", 0, 0, 0.358], ["Zr", "2h", "1/3", "2/3", 0.1807], ["In", "1a", 0, 0, 0], ["C", "2i", "2/3", "1/3", 0.2688], ["Se", "1d", "1/3", "2/3", 0.5]], "relaxed_in": "r²SCAN", "starting_structure": "a calculated one from the Open Quantum Materials Database"}, "ground_state": {"method": "r²SCAN", "program": "dft", "energy_above_hull_meV_per_atom": 3, "magnetic_order": "none"}, "notes_on_the_results": {"notes": ["The free electrons' plasma energy is 3.03 eV (3.5 across c and 1.9 along c). The plasmon is given for light polarised across c, where the crystal conducts best. That polarisation's ε₁ first rises through zero at 0.65 eV, but with an ε₂ of 43 that is too damped to count as a plasmon. The lowest zero that is sharp, or has little loss, is the plasmon at 18.41 eV.", "Up to 8 eV, the mean ε₂ of the transitions between bands has a local peak of 40 at 0.5 eV. For light polarised across c, the ε₂ of the transitions between bands is already over 1 at 0.3 eV, the lowest energy that is looked at, so no onset is given. A clear window, in which it stays under 1 just above the plasmon, is looked for only where the plasmon lies under 5 eV.", "At 633 nm, depending on the polarisation, it reflects 51% across c and 47% along c, a contrast of 5 points by the unrounded values.", "The absorption of a small sphere of it in water has no strong, clear peak between 0.5 and 5 eV, but rises to 43 μm² per μm³ by 5 eV. The sphere's plasmon needs ε₁ near −3.5 and a small ε₂.", "From 1.05 eV to 1.60 eV, ε₁ is negative for one polarisation and positive for another, and that is the widest of several such stretches. But to count as hyperbolic it has to be larger in size than ε₂ in both, and no such range is 0.05 eV wide. Within that stretch it comes nearest at 1.36 eV, where ε is −7.3 + 23i across c and 12 + 16i along c."]}, "run_times": {"this_property": ["r²SCAN single point with independent-particle optics (8 atoms, 676 k-points, 105 bands, k·p interpolation between the k-points): 80 s on 4 vCPUs (AMD EPYC)."]}}